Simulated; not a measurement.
{"formula": "SrV6O11", "space_group": "Cmcm", "property": "phonon spectrum", "method": {"name": "harmonic phonons by finite displacements in r²SCAN+U", "program": "Our DFT code for the forces and phonopy 4.13 for the interpolation, with our own scripts for the force constants and sums", "known_error": "In our tests of r²SCAN, 11 of 136 crystals with a measured structure had an imaginary mode, and in 7 crystals whose lowest mode was at 20i to 73i cm⁻¹, VASP's lay within 9 cm⁻¹ of it."}, "notes": ["The force constants are from frozen waves at 6 distinct wavevectors, on a superlattice that is at least 11 Å across.", "The k-mesh stands for a supercell 40 Å across, and not the 48 or more that we aim at in a metal, to keep within our limits on one calculation's memory and time.", "The electrons are smeared by 0.15 eV, which weakens any anomaly that comes from the Fermi surface.", "The zone's boundary is listed only where a wave doubles the cell.", "The forces are those of its calculated ferrimagnetic order at 0 K.", "r²SCAN can invent an imaginary mode in a magnetic metal: in our test it gave a stable ferromagnet (hcp Co) a large one, in two programs.", "The k-points can move a metal's low modes far: in our tests a denser mesh raised one by half in one metal, and made a large imaginary one real in another.", "The spectrum is that of this magnetic state, and weak moments that the real metal lacks could hide an instability.", "The dispersion's lines are in the reciprocal axes of the conventional cell, and run from Γ up to the wave that doubles the primitive cell. A point with * is interpolated, which is least sure for the lowest branches, and can make a real mode imaginary. Only the lowest and the highest modes are listed, and … stands for the rest.", "A negative frequency is an imaginary one.", "Wavevectors q are in the reciprocal axes of the conventional cell. After ≡ comes the shortest equivalent one.", "The remaining notes are on the crystal's structure and ground state.", "r²SCAN+U can choose the wrong magnetic order, or give one to a crystal that really has none.", "With a U, an order of the d orbitals can distort a crystal far more than it really does."], "caution": "Some of these results are doubtful; see the notes after them.", "structure": {"cell": {"a": 5.739, "b": 10.213, "c": 13.028}, "sites": [["Sr", "4c", 0, 0.166, 0.25], ["V", "4a", 0, 0, 0], ["V", "4c", 0, 0.8314, 0.25], ["V", "8d", 0.25, 0.25, 0], ["V", "8f", 0, 0.4972, 0.6445], ["O", "4c", 0, 0.6601, 0.25], ["O", "8f", 0, 0.1683, 0.5914], ["O", "8f", 0, 0.3236, 0.0811], ["O", "8g", 0.2282, 0.4267, 0.25], ["O", "16h", 0.2401, 0.0884, 0.0817]], "relaxed_in": "r²SCAN+U (U = 1 eV on V)", "starting_structure": "a calculated one from the Materials Project"}, "values": {"has_imaginary_modes": true, "most_imaginary_frequency_cm-1": -587, "most_imaginary_at": "q = (1, 0, 0) ≡ (0, 1, 0)", "highest_frequency_cm-1": 766, "optical_frequencies_at_gamma_cm-1": [-509, -500, -245, -243, 87, 88, 92, 97, 98, 105, 112, 112, 152, 155, 165, 174, 174, 178, 179, 181, 182, 183, 195, 197, 203, 206, 208, 210, 212, 214, 217, 219, 227, 234, 252, 258, 261, 261, 266, 280, 289, 291, 294, 305, 314, 320, 321, 335, 343, 349, 351, 363, 366, 367, 375, 379, 382, 384, 388, 391, 393, 406, 418, 420, 423, 427, 438, 440, 442, 442, 446, 457, 458, 459, 463, 466, 469, 484, 490, 494, 495, 501, 503, 504, 508, 520, 528, 531, 534, 574, 574, 576, 580, 587, 593, 594, 600, 618, 629, 659, 671, 682, 686, 707, 717], "frequencies_at_zone_boundary_cm-1": {"q = (1, 0, 0) ≡ (0, 1, 0)": [-587, -568, -222, -210, 90, 98, 100, 100, 105, 107, 124, 125, 140, 140, 150, 151, 161, 162, 165, 165, 172, 182, 183, 184, 192, 192, 203, 207, 208, 218, 224, 233, 234, 243, 253, 255, 256, 257, 261, 263, 276, 276, 281, 287, 289, 294, 296, 299, 315, 321, 332, 341, 343, 349, 349, 350, 354, 360, 374, 376, 377, 387, 394, 396, 402, 402, 411, 415, 416, 421, 435, 436, 442, 447, 458, 460, 462, 466, 475, 475, 476, 480, 483, 489, 494, 504, 520, 525, 529, 533, 541, 555, 573, 575, 575, 577, 577, 583, 603, 603, 606, 613, 641, 642, 670, 674, 760, 766], "q = (1, 0, 1/2) ≡ (0, 1, 1/2)": [-576, -576, -215, -215, 94, 94, 100, 100, 108, 108, 130, 130, 135, 135, 143, 143, 168, 168, 169, 169, 179, 179, 185, 185, 192, 192, 201, 201, 206, 206, 231, 231, 243, 243, 251, 251, 253, 253, 262, 262, 279, 279, 284, 284, 287, 287, 300, 300, 316, 316, 334, 334, 349, 349, 353, 353, 354, 354, 375, 375, 383, 383, 393, 393, 405, 405, 407, 407, 419, 419, 435, 435, 453, 453, 457, 457, 469, 469, 471, 471, 472, 472, 486, 486, 500, 500, 523, 523, 530, 530, 545, 545, 574, 574, 577, 577, 582, 582, 602, 602, 610, 610, 641, 641, 672, 672, 763, 763], "q = (0, 0, 1/2)": [-504, -504, -243, -243, 52, 52, 56, 56, 94, 94, 100, 100, 104, 104, 120, 120, 159, 159, 168, 168, 174, 174, 184, 184, 195, 195, 202, 202, 206, 206, 217, 217, 220, 220, 222, 222, 249, 249, 256, 256, 263, 263, 284, 284, 294, 294, 308, 308, 320, 320, 330, 330, 355, 355, 367, 367, 369, 369, 376, 376, 393, 393, 397, 397, 407, 407, 424, 424, 430, 430, 440, 440, 446, 446, 455, 455, 464, 464, 466, 466, 487, 487, 496, 496, 501, 501, 504, 504, 527, 527, 531, 531, 575, 575, 578, 578, 590, 590, 599, 599, 622, 622, 665, 665, 685, 685, 712, 712], "q = (1/2, 1/2, 0)": [79, 85, 99, 100, 112, 113, 127, 130, 136, 138, 144, 144, 154, 154, 163, 167, 171, 177, 180, 187, 200, 202, 206, 206, 210, 222, 222, 237, 239, 243, 249, 250, 252, 258, 259, 262, 272, 278, 291, 292, 292, 294, 300, 302, 303, 313, 323, 327, 331, 342, 345, 351, 355, 360, 360, 366, 370, 373, 378, 385, 389, 397, 400, 402, 403, 404, 407, 414, 416, 418, 436, 438, 449, 455, 457, 459, 465, 468, 469, 472, 478, 484, 490, 500, 514, 518, 518, 520, 523, 524, 538, 541, 573, 576, 584, 587, 598, 599, 599, 606, 612, 614, 638, 644, 672, 676, 734, 734], "q = (1/2, 1/2, 1/2)": [82, 82, 100, 100, 112, 112, 127, 127, 137, 137, 149, 149, 153, 153, 160, 160, 180, 180, 184, 184, 191, 191, 206, 206, 219, 219, 231, 231, 242, 242, 249, 249, 257, 257, 262, 262, 273, 273, 286, 286, 295, 295, 299, 299, 307, 307, 327, 327, 340, 340, 351, 351, 359, 359, 362, 362, 366, 366, 379, 379, 396, 396, 402, 402, 409, 409, 410, 410, 412, 412, 436, 436, 452, 452, 457, 457, 465, 465, 474, 474, 481, 481, 494, 494, 516, 516, 519, 519, 523, 523, 540, 540, 574, 574, 586, 586, 596, 596, 608, 608, 610, 610, 642, 642, 674, 674, 734, 734]}, "dispersion_cm-1": {"(ζ, 0, 0)": {"ζ = 0": [-509, -500, -245, -243, 0, 0, 0, 87, 88, 92, 97, 98, 105, 112, 112, 152, 155, "…", 671, 682, 686, 707, 717], "ζ = 1/2*": [85, 85, 95, 102, 110, 113, 126, 126, 129, 144, 145, 160, 161, 162, 171, "…", 645, 673, 677, 733, 733], "ζ = 1": [-587, -568, -222, -210, 90, 98, 100, 100, 105, 107, 124, 125, 140, 140, 150, "…", 642, 670, 674, 760, 766]}, "(0, ζ, 0)": {"ζ = 0": [-509, -500, -245, -243, 0, 0, 0, 87, 88, 92, 97, 98, 105, 112, 112, 152, 155, "…", 671, 682, 686, 707, 717], "ζ = 1/2*": [-551, -536, -233, -227, 62, 70, 94, 95, 98, 107, 109, 110, 119, 123, 134, "…", 654, 669, 672, 741, 748], "ζ = 1": [-587, -568, -222, -210, 90, 98, 100, 100, 105, 107, 124, 125, 140, 140, 150, "…", 642, 670, 674, 760, 766]}, "(0, 0, ζ)": {"ζ = 0": [-509, -500, -245, -243, 0, 0, 0, 87, 88, 92, 97, 98, 105, 112, 112, 152, 155, "…", 671, 682, 686, 707, 717], "ζ = 1/4*": [-507, -501, -245, -243, 27, 29, 50, 73, 78, 98, 100, 100, 105, 110, 114, "…", 669, 683, 686, 709, 715], "ζ = 1/2": [-504, -504, -243, -243, 52, 52, 56, 56, 94, 94, 100, 100, 104, 104, 120, 120, 159, 159, 168, 168, 174, 174, 184, 184, 195, 195, 202, 202, 206, 206, "…", 599, 599, 622, 622, 665, 665, 685, 685, 712, 712]}}, "density_of_states": {"bin_width_cm-1": 40, "percent_of_modes": [0, 1, 6, 4, 9, 8, 7, 6, 6, 8, 8, 8, 6, 5, 6, 3, 3, 0, 2, 0], "percent_imaginary": 2.4}, "mean_frequency_cm-1": null, "zero_point_energy_meV_per_atom": null, "vibrational_entropy_J_per_K_mol_atoms": null, "isochoric_heat_capacity_J_per_K_mol_atoms": null}, "ground_state": {"method": "r²SCAN+U", "program": "our DFT code", "energy_above_hull_meV_per_atom": 6, "magnetic_order": "ferrimagnetic", "kind_of_order_is_decided_in_this_method": false}, "notes_on_the_results": {"notes": ["The imaginary modes weren't calculated again with more k-points, although too few can make one where the bands are steep.", "There are imaginary modes at 4 of the 6 wavevectors that were calculated. The lowest calculated mode is 587i cm⁻¹ at the zone-boundary point q = (1, 0, 0) ≡ (0, 1, 0). It has 99% of its kinetic energy on O, and moves the atoms mostly along a. O moves furthest. So the crystal, as calculated, would distort at 0 K.", "The sums over the modes don't count as values, since they need every mode to be real. With every imaginary mode, which is 2.4% of all, taken as a real one of the same size, the sums over the zone give a mean frequency of 361 cm⁻¹, a zero-point energy of 67.1 meV per atom, and at 298 K an entropy of 17.8 and a heat capacity of 19.1 J/(K·mol of atoms). The lowest gap in the spectrum runs from 555 to 570 cm⁻¹.", "It's calculated as a metal, without LO–TO splitting, so if the real crystal has a gap, the top of each band of modes may be too low.", "Its d or f orbitals are ordered, and how its modes split depends on which of their states the search found.", "The remaining notes are on the crystal's structure and ground state.", "The crystal's relaxation began in space group P6_3/mmc with 36 atoms in the primitive cell, and didn't keep that symmetry.", "Learned potentials relaxed some other structures of this formula and put them higher, and DFT didn't calculate them, so one may still be lower.", "The magnetic order is undecided, since the lowest states are too close to rank with confidence.", "The crystal comes out as a metal with its U, which suits insulators: a U favours moments, and an order of charges or orbitals that would open a gap can be missed."]}, "run_times": {"this_property": ["Our DFT code, r²SCAN+U single point, 146 runs (spin-polarised): from 49 s (36 atoms, 128 k-points) to 14 min (72 atoms, 64 k-points) on 16 vCPUs, summing to 17 h.", "phonopy, phonon spectrum and thermal properties from given force constants (36 atoms): 4 s on 4 vCPUs (AMD EPYC).", "phonopy, phonon density of states from given force constants (36 atoms): 2 s on 4 vCPUs (AMD EPYC).", "phonopy, phonon dispersion from given force constants (36 atoms): 2 s on 4 vCPUs (AMD EPYC).", "Together these used 276 vCPU-hours."]}}